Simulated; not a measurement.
{"series": "B in place of the X (X is the site's own atom), at the dangling bond that H110 leaves in a stack of SiO₂ on Si(001) (model 3), and in stacks of the same bonding, by the channel's share of Ge", "what_changes": "the channel's share of Ge", "about": "These values are gathered from the members' own records, and the series may have further members that aren't given here. A pair of members is compared in the methods that have both. The methods disagree on it if two put it in opposite orders, each by more than any stated margin, and it's otherwise too close to tell if one is within that margin. Signs are counted likewise. A percentage is null where the mean size is within the margin. Agreement between methods doesn't show that they're right.", "quantities": [{"quantity": "the energy that passivation takes up, in eV, with atoms exchanged with their elements and the Fermi level at mid-gap in the material that each member names", "methods_and_checks": [{"for": ["25%: a dangling bond on Si, backed by three Si, with Si₀.₇₅Ge₀.₂₅"], "about": "Plane-wave PAW DFT, with waves that fade out about a cutoff of 510 eV and end at 561, the one k-point (¼, ¼, ¼) and 0.01 eV of Gaussian smearing. The meta-GGA r²SCAN and the screened hybrid HSE06 each relaxed all the atoms, at a fixed lattice. The learned potential PET-MAD proposed the forms. Each defect is in its lowest held charge, and a group such as OH is whole unless a note says otherwise. A layer's band edges are calculated apart, in the same functional on a k-mesh, and lined up by the potential at its inner atoms. They are the bulk material's, and lack a thin layer's confinement, though a monolayer's are those of the lone sheet. A crystal's have r²SCAN's shift from spin–orbit coupling, which nothing else has, and a glass's lie in the tails of its bands. Against 10 measured activation energies of H₂'s reaction with dangling bonds and of the H's loss, with zero-point terms, HSE06 was 0.35 eV off on average (16% of their size). That missed our marks, but beat predicting no change between like cases. The others' mean misses were: HISS 0.36 eV (17%), r²SCAN 0.39 eV (18%). At the Si and Ge of a channel, its barriers counted from H₂ in the gas were on average 0.33 eV too low (21%), and its energies to free an H atom 0.48 eV too high (18%). Some of the measured barriers count from H₂ dissolved in the oxide, which could move that first error by 0.1 eV (6%) either way. Those are all in Si, SiGe, SiC or SiO₂, and no other material's, passivant's or step's energy was checked. r²SCAN's anharmonic X–H stretches were on average 2.6% from 12 measured ones, some of them on free surfaces. That failed our check, as it did no better between like cases than predicting no change. Against 10 measured levels of dangling bonds at Si and SiC under SiO₂, HSE06 was 0.58 eV off on average (28% of the gap). That failed our check, as it did no better between like cases than predicting no change. On Si its +1/0 levels were on average 0.31 eV too low (28%), and its 0/−1 levels 0.13 eV too high (12%). On SiC those of a C adatom over a second-layer C, which may not be the measured centre, were 2.01 eV too high (62%). Against 46 measured levels of main-group defects in bulk crystals, placed in the middle of such stacks' channels, HSE06 gave a value for 43, and was 0.13 eV off on average (7% of the gap). That missed our marks, but beat predicting no change between like cases. Against 24 measured levels of transition metals placed likewise, HSE06 was 0.18 eV off on average (13% of the gap). That passed our check. Against 9 measured levels in insulators, which are less surely assigned, HSE06 gave a value for 7, and was 0.54 eV off on average (8% of the insulator's calculated gap), mostly too low. That missed our marks, but beat predicting no change between like cases. Against 36 measured valence offsets at insulators, HSE06 was 0.73 eV off on average (36% of their size), mostly too low. That missed our marks, but beat predicting no change between like cases. HSE06's isotropic hyperfine couplings were a median of 22% from 9 measured ones. That missed our marks, but beat predicting no change between like cases. On SiO₂ on strained Si₀.₇₅Ge₀.₂₅(001): The disorder of so small a cell leaves a built-in field of about 0.5 V/nm in the film, in HSE06, which shifts its levels with depth. The alloy's order has two planes of pure Si and two of half Ge in turn, which a trend with depth will follow. The three planes beside interface 2 have no Ge."}, {"for": ["50%: a dangling bond on Si, backed by two Si and one Ge, with Si₀.₅Ge₀.₅"], "about": "Plane-wave PAW DFT, with waves that fade out about a cutoff of 510 eV and end at 561, the one k-point (¼, ¼, ¼) and 0.01 eV of Gaussian smearing. The meta-GGA r²SCAN and the screened hybrid HSE06 each relaxed all the atoms, at a fixed lattice. The learned potential PET-MAD proposed the forms. Each defect is in its lowest held charge, and a group such as OH is whole unless a note says otherwise. A layer's band edges are calculated apart, in the same functional on a k-mesh, and lined up by the potential at its inner atoms. They are the bulk material's, and lack a thin layer's confinement, though a monolayer's are those of the lone sheet. A crystal's have r²SCAN's shift from spin–orbit coupling, which nothing else has, and a glass's lie in the tails of its bands. Against 10 measured activation energies of H₂'s reaction with dangling bonds and of the H's loss, with zero-point terms, HSE06 was 0.35 eV off on average (16% of their size). That missed our marks, but beat predicting no change between like cases. The others' mean misses were: HISS 0.36 eV (17%), r²SCAN 0.39 eV (18%). At the Si and Ge of a channel, its barriers counted from H₂ in the gas were on average 0.33 eV too low (21%), and its energies to free an H atom 0.48 eV too high (18%). Some of the measured barriers count from H₂ dissolved in the oxide, which could move that first error by 0.1 eV (6%) either way. Those are all in Si, SiGe, SiC or SiO₂, and no other material's, passivant's or step's energy was checked. r²SCAN's anharmonic X–H stretches were on average 2.6% from 12 measured ones, some of them on free surfaces. That failed our check, as it did no better between like cases than predicting no change. Against 10 measured levels of dangling bonds at Si and SiC under SiO₂, HSE06 was 0.58 eV off on average (28% of the gap). That failed our check, as it did no better between like cases than predicting no change. On Si its +1/0 levels were on average 0.31 eV too low (28%), and its 0/−1 levels 0.13 eV too high (12%). On SiC those of a C adatom over a second-layer C, which may not be the measured centre, were 2.01 eV too high (62%). Against 46 measured levels of main-group defects in bulk crystals, placed in the middle of such stacks' channels, HSE06 gave a value for 43, and was 0.13 eV off on average (7% of the gap). That missed our marks, but beat predicting no change between like cases. Against 24 measured levels of transition metals placed likewise, HSE06 was 0.18 eV off on average (13% of the gap). That passed our check. Against 9 measured levels in insulators, which are less surely assigned, HSE06 gave a value for 7, and was 0.54 eV off on average (8% of the insulator's calculated gap), mostly too low. That missed our marks, but beat predicting no change between like cases. Against 36 measured valence offsets at insulators, HSE06 was 0.73 eV off on average (36% of their size), mostly too low. That missed our marks, but beat predicting no change between like cases. HSE06's isotropic hyperfine couplings were a median of 22% from 9 measured ones. That missed our marks, but beat predicting no change between like cases. For SiO₂ on strained Si₀.₅Ge₀.₅(001), the HSE06 barrier for electrons from Si₀.₅Ge₀.₅ into amorphous SiO₂, as a mean over its interfaces, is 0.70 eV (23%) under one laboratory's measurement. On SiO₂ on strained Si₀.₅Ge₀.₅(001): The disorder of so small a cell leaves a built-in field of about 0.5 V/nm in the film, in HSE06, which shifts its levels with depth."}], "members": [{"member": "25%: a dangling bond on Si, backed by three Si, with Si₀.₇₅Ge₀.₂₅", "HSE06": 0.81, "HISS": 0.92, "r²SCAN": 0.79}, {"member": "50%: a dangling bond on Si, backed by two Si and one Ge, with Si₀.₅Ge₀.₅", "HSE06": 0.74, "HISS": 0.86, "r²SCAN": 0.66}], "agreement": {"margin": 0.05, "all methods": {"on_each_member's_sign": {"agree": 2, "disagree": 0}, "on_each_pair's_order": {"agree": 1, "disagree": 0}}, "HISS against HSE06": {"on_each_member's_sign": {"agree": 2, "disagree": 0}, "on_each_pair's_order": {"agree": 1, "disagree": 0}, "mean_difference": 0.115, "mean_absolute_difference_as_percent_of_the_mean_size": 14.8, "mean_absolute_difference_in_changes_between_members_as_percent_of_their_mean_size": 14.3}, "r²SCAN against HSE06": {"on_each_member's_sign": {"agree": 2, "disagree": 0}, "on_each_pair's_order": {"agree": 1, "disagree": 0}, "mean_difference": -0.05, "mean_absolute_difference_as_percent_of_the_mean_size": 6.5, "mean_absolute_difference_in_changes_between_members_as_percent_of_their_mean_size": 85.7}}}, {"quantity": "the level 0/−1 with the passivant, in eV over the valence edge of the material that each member names", "methods_and_checks": [{"for": ["25%: a dangling bond on Si, backed by three Si, with Si₀.₇₅Ge₀.₂₅"], "about": "Plane-wave PAW DFT, with waves that fade out about a cutoff of 510 eV and end at 561, the one k-point (¼, ¼, ¼) and 0.01 eV of Gaussian smearing. The meta-GGA r²SCAN and the screened hybrid HSE06 each relaxed all the atoms, at a fixed lattice. The learned potential PET-MAD proposed the forms. Each defect is in its lowest held charge, and a group such as OH is whole unless a note says otherwise. A layer's band edges are calculated apart, in the same functional on a k-mesh, and lined up by the potential at its inner atoms. They are the bulk material's, and lack a thin layer's confinement, though a monolayer's are those of the lone sheet. A crystal's have r²SCAN's shift from spin–orbit coupling, which nothing else has, and a glass's lie in the tails of its bands. Against 10 measured activation energies of H₂'s reaction with dangling bonds and of the H's loss, with zero-point terms, HSE06 was 0.35 eV off on average (16% of their size). That missed our marks, but beat predicting no change between like cases. The others' mean misses were: HISS 0.36 eV (17%), r²SCAN 0.39 eV (18%). At the Si and Ge of a channel, its barriers counted from H₂ in the gas were on average 0.33 eV too low (21%), and its energies to free an H atom 0.48 eV too high (18%). Some of the measured barriers count from H₂ dissolved in the oxide, which could move that first error by 0.1 eV (6%) either way. Those are all in Si, SiGe, SiC or SiO₂, and no other material's, passivant's or step's energy was checked. r²SCAN's anharmonic X–H stretches were on average 2.6% from 12 measured ones, some of them on free surfaces. That failed our check, as it did no better between like cases than predicting no change. Against 10 measured levels of dangling bonds at Si and SiC under SiO₂, HSE06 was 0.58 eV off on average (28% of the gap). That failed our check, as it did no better between like cases than predicting no change. On Si its +1/0 levels were on average 0.31 eV too low (28%), and its 0/−1 levels 0.13 eV too high (12%). On SiC those of a C adatom over a second-layer C, which may not be the measured centre, were 2.01 eV too high (62%). Against 46 measured levels of main-group defects in bulk crystals, placed in the middle of such stacks' channels, HSE06 gave a value for 43, and was 0.13 eV off on average (7% of the gap). That missed our marks, but beat predicting no change between like cases. Against 24 measured levels of transition metals placed likewise, HSE06 was 0.18 eV off on average (13% of the gap). That passed our check. Against 9 measured levels in insulators, which are less surely assigned, HSE06 gave a value for 7, and was 0.54 eV off on average (8% of the insulator's calculated gap), mostly too low. That missed our marks, but beat predicting no change between like cases. Against 36 measured valence offsets at insulators, HSE06 was 0.73 eV off on average (36% of their size), mostly too low. That missed our marks, but beat predicting no change between like cases. HSE06's isotropic hyperfine couplings were a median of 22% from 9 measured ones. That missed our marks, but beat predicting no change between like cases. On SiO₂ on strained Si₀.₇₅Ge₀.₂₅(001): The disorder of so small a cell leaves a built-in field of about 0.5 V/nm in the film, in HSE06, which shifts its levels with depth. The alloy's order has two planes of pure Si and two of half Ge in turn, which a trend with depth will follow. The three planes beside interface 2 have no Ge."}, {"for": ["50%: a dangling bond on Si, backed by two Si and one Ge, with Si₀.₅Ge₀.₅"], "about": "Plane-wave PAW DFT, with waves that fade out about a cutoff of 510 eV and end at 561, the one k-point (¼, ¼, ¼) and 0.01 eV of Gaussian smearing. The meta-GGA r²SCAN and the screened hybrid HSE06 each relaxed all the atoms, at a fixed lattice. The learned potential PET-MAD proposed the forms. Each defect is in its lowest held charge, and a group such as OH is whole unless a note says otherwise. A layer's band edges are calculated apart, in the same functional on a k-mesh, and lined up by the potential at its inner atoms. They are the bulk material's, and lack a thin layer's confinement, though a monolayer's are those of the lone sheet. A crystal's have r²SCAN's shift from spin–orbit coupling, which nothing else has, and a glass's lie in the tails of its bands. Against 10 measured activation energies of H₂'s reaction with dangling bonds and of the H's loss, with zero-point terms, HSE06 was 0.35 eV off on average (16% of their size). That missed our marks, but beat predicting no change between like cases. The others' mean misses were: HISS 0.36 eV (17%), r²SCAN 0.39 eV (18%). At the Si and Ge of a channel, its barriers counted from H₂ in the gas were on average 0.33 eV too low (21%), and its energies to free an H atom 0.48 eV too high (18%). Some of the measured barriers count from H₂ dissolved in the oxide, which could move that first error by 0.1 eV (6%) either way. Those are all in Si, SiGe, SiC or SiO₂, and no other material's, passivant's or step's energy was checked. r²SCAN's anharmonic X–H stretches were on average 2.6% from 12 measured ones, some of them on free surfaces. That failed our check, as it did no better between like cases than predicting no change. Against 10 measured levels of dangling bonds at Si and SiC under SiO₂, HSE06 was 0.58 eV off on average (28% of the gap). That failed our check, as it did no better between like cases than predicting no change. On Si its +1/0 levels were on average 0.31 eV too low (28%), and its 0/−1 levels 0.13 eV too high (12%). On SiC those of a C adatom over a second-layer C, which may not be the measured centre, were 2.01 eV too high (62%). Against 46 measured levels of main-group defects in bulk crystals, placed in the middle of such stacks' channels, HSE06 gave a value for 43, and was 0.13 eV off on average (7% of the gap). That missed our marks, but beat predicting no change between like cases. Against 24 measured levels of transition metals placed likewise, HSE06 was 0.18 eV off on average (13% of the gap). That passed our check. Against 9 measured levels in insulators, which are less surely assigned, HSE06 gave a value for 7, and was 0.54 eV off on average (8% of the insulator's calculated gap), mostly too low. That missed our marks, but beat predicting no change between like cases. Against 36 measured valence offsets at insulators, HSE06 was 0.73 eV off on average (36% of their size), mostly too low. That missed our marks, but beat predicting no change between like cases. HSE06's isotropic hyperfine couplings were a median of 22% from 9 measured ones. That missed our marks, but beat predicting no change between like cases. For SiO₂ on strained Si₀.₅Ge₀.₅(001), the HSE06 barrier for electrons from Si₀.₅Ge₀.₅ into amorphous SiO₂, as a mean over its interfaces, is 0.70 eV (23%) under one laboratory's measurement. On SiO₂ on strained Si₀.₅Ge₀.₅(001): The disorder of so small a cell leaves a built-in field of about 0.5 V/nm in the film, in HSE06, which shifts its levels with depth."}], "members": [{"member": "25%: a dangling bond on Si, backed by three Si, with Si₀.₇₅Ge₀.₂₅", "HSE06": 0.6, "HISS": 0.85, "TASK": 0.45, "r²SCAN": 0.3}, {"member": "50%: a dangling bond on Si, backed by two Si and one Ge, with Si₀.₅Ge₀.₅", "HSE06": 0.42, "HISS": 0.65, "TASK": 0.29, "r²SCAN": 0.14}], "agreement": {"margin": 0.05, "HISS against HSE06": {"on_each_member's_sign": {"agree": 2, "disagree": 0}, "on_each_pair's_order": {"agree": 1, "disagree": 0}, "mean_difference": 0.24, "mean_absolute_difference_as_percent_of_the_mean_size": 47.1, "mean_absolute_difference_in_changes_between_members_as_percent_of_their_mean_size": 11.1}, "TASK against HSE06": {"on_each_member's_sign": {"agree": 2, "disagree": 0}, "on_each_pair's_order": {"agree": 1, "disagree": 0}, "mean_difference": -0.14, "mean_absolute_difference_as_percent_of_the_mean_size": 27.5, "mean_absolute_difference_in_changes_between_members_as_percent_of_their_mean_size": 11.1}, "r²SCAN against HSE06": {"on_each_member's_sign": {"agree": 2, "disagree": 0}, "on_each_pair's_order": {"agree": 1, "disagree": 0}, "mean_difference": -0.29, "mean_absolute_difference_as_percent_of_the_mean_size": 56.9, "mean_absolute_difference_in_changes_between_members_as_percent_of_their_mean_size": 11.1}}}]}